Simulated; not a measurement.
{"formula": "FrRb4F5", "space_group": "C2/m", "property": "refractive index and optical absorption", "method": {"name": "r²SCAN by independent particles, moved to HSE06's gap, without excitons, local fields, phonons or spin–orbit coupling", "program": "dft", "known_error": "In our tests on 54 crystals with direct gaps over 1.2 eV, it missed the refractive index measured below the gap by 3% on average, while Abbe numbers were about a quarter too high, and absorption near the edge was often only half the measured."}, "notes": ["The onsets rest on HSE06's gap, which is too narrow in such halides, and leave out excitons, which lower a real edge and so take back part of that error. In our tests on five, that gap lay from 1.5 eV under the measured edge of absorption to 0.3 above it.", "The remaining notes are on the crystal's structure and ground state.", "Nearly all the compounds of Fr from which the hull is built are copies of like elements' compounds, so a missing competing phase is likelier than usual.", "The gap of a halide in r²SCAN is typically 25 to 35% too narrow, by our tests.", "With spin–orbit coupling a gap in r²SCAN is usually too narrow, so it needn't be nearer the real one than the gap without."], "caution": "Some of these results are doubtful; see the notes after them.", "values": {"refractive_index_at_long_wavelengths": 1.47, "electronic_permittivity": 2.17, "refractive_index_at_589_nm": 1.48, "birefringence_at_long_wavelengths": 0.003, "birefringence_at_589_nm": 0.003, "abbe_number": 84, "onset_of_direct_absorption_at_1_per_μm_eV": 7.4, "onset_above_band_gap_eV": 0.25, "onset_of_direct_absorption_at_10_per_μm_eV": 8.24, "direct_absorption_at_589_nm_per_μm": 0, "efficiency_of_an_ideal_solar_cell_0.5_μm_thick_by_direct_absorption_percent": 0.0}, "structure": {"cell": {"a": 13.472, "b": 4.064, "c": 9.953, "beta": 119.44}, "sites": [["Fr", "2a", 0, 0, 0], ["Rb", "4i", 0.2006, 0, 0.7938], ["Rb", "4i", 0.4014, 0, 0.5969], ["F", "2c", 0, 0, 0.5], ["F", "4i", 0.2048, 0, 0.3133], ["F", "4i", 0.3904, 0, 0.1096]], "relaxed_in": "r²SCAN", "starting_structure": "a guess, made by putting other elements into another crystal's structure, with its cell estimated from like compounds, by learned potentials and a fit to DFT's volumes"}, "ground_state": {"method": "r²SCAN", "program": "dft", "energy_above_hull_meV_per_atom": 10, "magnetic_order": "none"}, "notes_on_the_results": {"notes": ["Every transition is moved up by 1.19 eV, which makes the least direct gap 7.28 eV, as in HSE06. The band gap in HSE06 is 7.15 eV, and without phonons nothing is absorbed between the two.", "The transition across r²SCAN's least direct gap, at Γ, is weak: its Kane energy 2|p|²/m is 0.72 eV, as a mean over polarisations. The first transition at that point whose mean Kane energy is 1 eV or more lies 0.12 eV higher.", "Some polarisation reaches 1 per μm at 7.32 eV, and at 7.43 eV all of them do, a spread of 0.11 eV. The first polarisation lies at 50° from c and the last along b, 90° apart.", "Up to 14 eV, the mean ε₂, smoothed by 0.1 eV, has peaks of 1.4 at 10.9 eV, 1.9 at 12.9 eV and 2.4 at 13.5 eV.", "Spin–orbit coupling, which is left out, narrows the least direct gap by 0.19 eV, and may move the onsets by as much."]}, "run_times": {"this_property": ["HSE06 single point with band energies (10 atoms, 24 k-points, bands at 1 k-point): 14 s on 16 vCPUs (Intel Xeon).", "r²SCAN single point with independent-particle optics, 2 runs (10 atoms, 81 k-points): 26 s (1 k-point for the optics, 29 empty bands) and 5.0 min (48 empty bands, k·p interpolation between the k-points) on 4 vCPUs (Intel Xeon).", "Together these used 26 vCPU-minutes."]}}